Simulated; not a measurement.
{"formula": "Na2PuCdSb2", "space_group": "Pmc2_1", "property": "Mössbauer parameters", "of": {"nucleus": "121Sb"}, "method": {"name": "r²SCAN+rVV10", "program": "dft", "known_error": "In our tests its isomer shifts missed 16 measured ones by 0.5 mm/s on average, and its quadrupole couplings missed 83 measured ones of various elements, three of them Sb's, by 10% in the median."}, "notes": ["The parameters are for atoms at rest. Velocities are for the γ ray of 37.13 keV. The coupling is eQVzz, for the ground level's tabulated quadrupole moment Q of −543 mb (Stone, IAEA, INDC(NDS)-0833, 2021). A site's number counts its element's sites in the structure's order.", "The hyperfine field rests on the calculated magnetic order, leaves out its orbital and dipolar parts, and isn't given as a value. At Sb in Pd₂MnSb it was 15% too large (Phys. Rev. C 13, OSTI 7362589).", "The isomer shift is against InSb, from the density at the nucleus by a straight line that is fitted to the measured shifts of 16 sites. In our tests that line put InSb itself at +0.47 mm/s, and not at zero. How well it ranks similar crystals hasn't been tested.", "Spin–orbit coupling is left out, which can move the gradients at and beside Pu and Sb. In our tests it moved some heavy elements' by next to nothing, and Bi's in Bi₂Se₃ by over half.", "The gradients are those of the magnetic state, whose order, uneven filling of the orbitals or slight distortion can give a site a gradient or an asymmetry that the structure's symmetry forbids.", "The remaining notes are on the crystal's structure and ground state.", "A partly filled 5f shell has several states in r²SCAN, and a calculation can end in one that is up to 0.1 eV per atom above the lowest, with another gap and another ranking of the magnetic orders. In our tests, r²SCAN's volumes for metals with moments on plutonium ran from 6% too small to 10% too large.", "The ground state's moments on plutonium are the spins alone, without the orbital moments that spin–orbit coupling brings. The real moments on plutonium, and their order, may be quite different, and in many such metals they vanish.", "DFT can miss strong correlation in the 5f bands of plutonium, so the real states at the Fermi level may be quite different.", "r²SCAN+rVV10 can give a metal moments that are too large, or that the real one lacks, and can choose the wrong order."], "caution": "The crystal's structure or ground state is in some doubt; see the notes after the results.", "values": {"sites": {"Sb1": {"isomer_shift_mm_per_s": 0.79, "quadrupole_coupling_mm_per_s": 8.65, "Vzz_1e21_V_per_m2": -19.7, "asymmetry": 0.36, "Vzz_axis": "at 86° to its shortest bond (to Cd)", "contact_hyperfine_field_T": null}, "Sb2": {"isomer_shift_mm_per_s": 1.1, "quadrupole_coupling_mm_per_s": -7.52, "Vzz_1e21_V_per_m2": 17.2, "asymmetry": 0.79, "Vzz_axis": "at 20° to its shortest bond (to Cd)", "contact_hyperfine_field_T": null}}, "mean_isomer_shift_mm_per_s": 0.94}, "structure": {"cell": {"a": 4.684, "b": 9.2, "c": 7.646}, "sites": [["Na", "2a", 0, 0.1654, 0], ["Na", "2b", 0.5, 0.0756, 0.3162], ["Pu", "2a", 0, 0.4505, 0.3682], ["Cd", "2b", 0.5, 0.3149, 0.6999], ["Sb", "2a", 0, 0.1601, 0.5934], ["Sb", "2b", 0.5, 0.3733, 0.0857]], "relaxed_in": "r²SCAN+rVV10", "starting_structure": "a calculated one from the Alexandria database"}, "ground_state": {"method": "r²SCAN+rVV10", "program": "dft", "energy_above_hull_meV_per_atom": 28, "magnetic_order": "ferromagnetic", "kind_of_order_is_decided_in_this_method": false}, "notes_on_the_results": {"notes": ["At Sb1 the calculation gives a contact hyperfine field of +3.1 T, counted as positive along the crystal's net spin moment.", "At Sb2 the calculation gives a contact hyperfine field of −15.1 T, counted as positive along the crystal's net spin moment.", "By Löwdin's projections, Sb1's valence shell holds 1.69 s and 4.41 p electrons, of which the p orbital along the axis of Vzz holds 1.55 electrons, and the two across it 1.43 each on average; Sb2's valence shell holds 1.53 s and 4.08 p electrons, of which the p orbital along the axis of Vzz holds 1.33 electrons, and the two across it 1.38 each on average. These counts move charge from anions to cations, so they compare only between sites with like neighbours, and to about 0.03 electron. In our tests an imbalance of under 0.2 electron followed the gradient poorly. In a few test crystals an s electron was worth about −19 mm/s of shift, and a p electron +1.", "The remaining notes are on the crystal's structure and ground state.", "The magnetic order is undecided, since the lowest states are too close to rank with confidence.", "Spin–orbit coupling takes the ground state's density of states at the Fermi level from 0.31 to 0.53 per eV per atom. So large a change may come from a sharp peak, and is then unreliable."]}, "run_times": {"this_property": ["r²SCAN+rVV10 single point with electric field gradients (12 atoms, 540 k-points, spin-polarised): 13 min on 32 vCPUs (Intel Xeon).", "r²SCAN+rVV10 single point with electric field gradients (12 atoms, 280 k-points, spin-polarised): 11 min on 16 vCPUs (Intel Xeon).", "r²SCAN+rVV10 single point (12 atoms, 320 k-points, spin-polarised): 13 min on 16 vCPUs (Intel Xeon).", "Together these used 13 vCPU-hours."]}}